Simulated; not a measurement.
{"formula": "Hf2Rh2Cu2InAl", "space_group": "P-4m2", "property": "relaxed structure and formation energy", "method": {"name": "r²SCAN", "program": "dft", "known_error": "On alloys and other crystals with few anions or none in our tests, it missed measured formation enthalpies by 0.05 eV per atom and volumes by 1.5% on average. Its competing phases and elements may have used any of our builds. Put on one zero, their energies agreed within 0.13 meV per atom in nine of ten, but about one magnetic run in fifty ended in another state."}, "notes": ["A learned potential took the relaxation's first steps, and DFT finished it. No distortion of lower symmetry was looked for, except any that an order of spins or orbitals brings, so the crystal may be unstable against one.", "The values with spin–orbit coupling rest on a further run, with no atom moved. All the others leave it out.", "The hull is built from a list of measured and predicted phases of these elements, in the same method. Most of those were relaxed by a learned potential and then loosely by DFT, which in a few left the potential's cell as it was.", "In our tests the cohesive energies of 22 transition metals missed by 0.4 eV per atom on average, and a compound carries its elements' errors in proportion.", "The states at the Fermi level are averaged over about 0.1 eV.", "A label such as Hf1 counts that element's sites, in the structure's order.", "Our list of phases has no other structure of this formula, so none was compared."], "values": {"formation_energy_eV_per_atom": -0.588, "energy_above_hull_meV_per_atom": 65, "cohesive_energy_eV_per_atom": 5.26, "band_gap_eV": 0.0, "states_at_fermi_level_per_eV_per_atom": 0.55, "unenhanced_sommerfeld_coefficient_mJ_per_K2_per_mol_of_atoms": 1.3, "density_g_per_cm3": 10.91, "volume_Å3_per_atom": 15.82, "magnetic_order": "none", "formation_energy_with_spin_orbit_eV_per_atom": -0.589, "band_gap_with_spin_orbit_eV": 0.0, "states_at_fermi_level_with_spin_orbit_per_eV_per_atom": 0.55, "dimensions_of_bonding": 3, "is_polar": false, "nearest_neighbours_Å": {"Hf–Rh": 2.68, "Rh–Al": 2.68, "Hf–Cu": 2.69, "Cu–In": 2.8}, "neighbours": {"Hf1": "4 Cu at 2.80 Å, 4 Rh at 2.80 Å, 4 In at 3.15 Å and 2 Al at 3.19 Å", "Hf2": "4 Rh at 2.68 Å, 4 Cu at 2.69 Å, 4 Al at 3.15 Å and 2 In at 3.19 Å", "Rh": "4 Hf (2 at 2.68 and 2 at 2.80 Å), 2 Al at 2.68 Å, 2 In at 2.80 Å and 5 Cu (1 at 3.00 and 4 at 3.15 Å)", "Cu": "4 Hf (2 at 2.69 and 2 at 2.80 Å), 2 Al at 2.69 Å, 2 In at 2.80 Å and 5 Rh (1 at 3.00 and 4 at 3.15 Å)", "In": "4 Cu at 2.80 Å, 4 Rh at 2.80 Å and 6 Hf (4 at 3.15 and 2 at 3.19 Å)", "Al": "4 Rh at 2.68 Å, 4 Cu at 2.69 Å and 6 Hf (4 at 3.15 and 2 at 3.19 Å)"}, "lowest_mixture_of_other_formulas": [{"formula": "Rh2HfAl", "space_group": "I4/mmm", "share_of_atoms": 0.5, "formation_energy_eV_per_atom": -1.094, "structure_is_from": "OQMD"}, {"formula": "Cu2HfIn", "space_group": "Fm-3m", "share_of_atoms": 0.5, "formation_energy_eV_per_atom": -0.212, "structure_is_from": "the Materials Project"}], "energy_above_that_mixture_meV_per_atom": 65}, "structure": {"cell": {"a": 4.453, "c": 6.386}, "sites": [["Hf", "1a", 0, 0, 0], ["Hf", "1c", 0.5, 0.5, 0.5], ["Rh", "2g", 0, 0.5, 0.266], ["Cu", "2g", 0, 0.5, 0.7351], ["In", "1b", 0.5, 0.5, 0], ["Al", "1d", 0, 0, 0.5]], "relaxed_in": "r²SCAN", "before_relaxation": {"source": "a calculated one from the Open Quantum Materials Database", "space_group": "P-4m2", "cell": {"a": 4.495, "c": 6.389}, "sites": [["Hf", "1a", 0, 0, 0], ["Hf", "1c", 0.5, 0.5, 0.5], ["Rh", "2g", 0, 0.5, 0.2678], ["Cu", "2g", 0, 0.5, 0.7379], ["In", "1b", 0.5, 0.5, 0], ["Al", "1d", 0, 0, 0.5]]}}, "notes_on_the_results": {"notes": ["The formation energy is relative to hcp Hf, fcc Rh, fcc Cu, tetragonal In and fcc Al.", "No lower state came from starting with parallel or opposed spins."]}, "run_times": {"relaxation_and_ground_state": ["The learned potential PET-MAD, first guess at the structure, which DFT may not use (8 atoms): 12 s on 4 vCPUs (Intel Xeon).", "r²SCAN single point, 9 runs: from 11 s (8 atoms, 256 k-points, light settings) to 44 s (16 atoms, 128 k-points, spin-polarised, light settings) on 4 vCPUs (AMD EPYC), summing to 3.5 min.", "r²SCAN single point, 2 runs (16 atoms, 128 k-points, spin-polarised, light settings): 21 s each on 16 vCPUs (AMD EPYC).", "r²SCAN relaxation (8 atoms, 294 k-points, 4 steps): 23 s on 4 vCPUs (AMD EPYC).", "r²SCAN relaxation (8 atoms, 720 k-points, 4 steps): 14 s on 16 vCPUs (AMD EPYC).", "r²SCAN single point with band energies (8 atoms, 384 k-points, bands at 186 k-points): 40 s on 4 vCPUs (AMD EPYC).", "r²SCAN single point with density of states (8 atoms, 245 k-points, 1,960-point k-mesh for the density of states): 38 s on 4 vCPUs (AMD EPYC).", "r²SCAN+SOC single point with density of states (8 atoms, 245 k-points, 1,960-point k-mesh for the density of states): 45 s on 16 vCPUs (AMD EPYC).", "Together these used 48 vCPU-minutes."]}}